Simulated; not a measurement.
{"formula": "Ti4MnRh", "space_group": "P4/mmm", "property": "altermagnetism and spin splitting", "method": {"name": "r²SCAN", "program": "dft", "known_error": "Its classing of a given order agreed with a second analysis for all 137 antiferromagnets in our tests, so it is as sure as the calculated order and structure."}, "notes": ["The remaining notes are on the crystal's structure and ground state.", "r²SCAN can give a metal moments that are too large, or that the real one lacks, and can choose the wrong order."], "values": {"is_altermagnet": false, "largest_spin_moment_within_a_sphere_μB": 1.89}, "structure": {"cell": {"a": 3.06, "c": 9.623}, "sites": [["Ti", "2g", 0, 0, 0.337], ["Ti", "2h", 0.5, 0.5, 0.1518], ["Mn", "1a", 0, 0, 0], ["Rh", "1d", 0.5, 0.5, 0.5]], "relaxed_in": "r²SCAN", "starting_structure": "a calculated one from the Open Quantum Materials Database"}, "ground_state": {"method": "r²SCAN", "program": "dft", "energy_above_hull_meV_per_atom": 59, "magnetic_order": "antiferromagnetic"}, "notes_on_the_results": {"notes": ["In the calculated order, spins are parallel out to 9.18 Å, and opposed in all of the Mn–Mn pairs at 9.62 Å and in none at 9.68 Å. The real crystal's pattern can be another.", "It isn't an altermagnet, since a translation takes one spin's atoms to the other's, which makes the two spins' bands the same at every k-point. None of the orders that were searched is one."]}}